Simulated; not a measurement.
{"formula": "NaTlInCl3", "space_group": "P2_1/m", "property": "relaxed structure and formation energy", "method": {"name": "r²SCAN+rVV10", "program": "our DFT code"}, "notes": ["A learned potential took the relaxation's first steps, and DFT finished it. No distortion of lower symmetry was looked for, except any that an order of spins or orbitals brings, so the crystal may be unstable against one.", "The values with spin–orbit coupling rest on a further run, with no atom moved. All the others leave it out. In our tests on six compounds, our DFT code and VASP differed by 0.01 eV per atom on average in the coupling's effect on the formation energy.", "The hull is built from a list of measured and predicted phases of these elements, in the same method. Most of those were relaxed by a learned potential and then loosely by DFT, which in a few left the potential's cell as it was.", "Without spin–orbit coupling, which lowers free atoms of Tl, Pb, Bi and Po, the cohesive energy is too high.", "A label such as Cl1 counts that element's sites, in the structure's order.", "The formation energy is relative to bcc Na, hcp Tl, fcc In and Cl₂ molecules.", "Our list of phases has no other structure of this formula, so none was compared.", "Without spin–orbit coupling, the gap in r²SCAN+rVV10 of a halide of Tl or Pb is typically about 10% too narrow.", "With spin–orbit coupling a gap in r²SCAN+rVV10 is usually too narrow, so it needn't be nearer the real one than the gap without."], "structure": {"cell": {"a": 8.639, "b": 4.063, "c": 9.368, "beta": 97.17}, "sites": [["Na", "2e", 0.104, 0.25, 0.1608], ["Tl", "2e", 0.6238, 0.25, 0.1519], ["In", "2e", 0.6487, 0.25, 0.5083], ["Cl", "2e", 0.1188, 0.25, 0.8706], ["Cl", "2e", 0.1474, 0.25, 0.4523], ["Cl", "2e", 0.6609, 0.25, 0.796]], "relaxed_in": "r²SCAN+rVV10", "before_relaxation": {"source": "a calculated one from the Alexandria database", "space_group": "P2_1/m", "cell": {"a": 8.756, "b": 4.285, "c": 9.809, "beta": 96.17}, "sites": [["Na", "2e", 0.1199, 0.25, 0.1517], ["Tl", "2e", 0.6529, 0.25, 0.1683], ["In", "2e", 0.6523, 0.25, 0.5294], ["Cl", "2e", 0.105, 0.25, 0.8714], ["Cl", "2e", 0.1499, 0.25, 0.4298], ["Cl", "2e", 0.6382, 0.25, 0.8133]]}}, "values": {"formation_energy_eV_per_atom": -1.402, "energy_above_hull_meV_per_atom": 68, "cohesive_energy_eV_per_atom": 3.08, "band_gap_eV": 1.02, "gap_is_direct": true, "least_direct_gap_eV": 1.02, "density_g_per_cm3": 4.57, "volume_Å3_per_atom": 27.18, "magnetic_order": "none", "formation_energy_with_spin_orbit_eV_per_atom": -1.376, "band_gap_with_spin_orbit_eV": 0.91, "least_direct_gap_with_spin_orbit_eV": 0.91, "dimensions_of_bonding": 3, "is_polar": false, "nearest_neighbours_Å": {"In–Cl": 2.68, "Na–Cl": 2.71, "Tl–Cl": 3.04}, "neighbours": {"Na": "6 Cl at 2.71 to 2.87 Å [NaCl₆ octahedron, angles 81 to 96°]", "Tl": "5 Cl (2 at 3.04, 2 at 3.27 and 1 at 3.39 Å) and 1 In at 3.32 Å", "In": "3 Cl at 2.68 Å, 2 In at 3.26 Å and 1 Tl at 3.32 Å", "Cl1": "3 Na (1 at 2.74 and 2 at 2.79 Å) and 2 Tl at 3.04 Å", "Cl2": "2 In at 2.68 Å and 1 Na at 2.71 Å", "Cl3": "1 In at 2.68 Å, 2 Na at 2.87 Å and 3 Tl (2 at 3.27 and 1 at 3.39 Å)"}, "shortest_distances_of_other_pairs_Å": {"Na–Na": 3.88, "Tl–Tl": 3.91}, "lowest_mixture_of_other_formulas": [{"formula": "Tl3InCl6", "space_group": "P4_2/m", "share_of_atoms": 0.556, "formation_energy_eV_per_atom": -1.358, "structure_is_by_analogy": true}, {"formula": "NaCl", "space_group": "Fm-3m", "share_of_atoms": 0.333, "formation_energy_eV_per_atom": -2.147, "structure_is_from": "the Materials Project"}, {"formula": "In", "share_of_atoms": 0.111}], "energy_above_that_mixture_meV_per_atom": 68}, "notes_on_the_results": {"notes": ["Through its 6 Cl, Na shares edges with 4 Na, 4 Tl and 2 In, and corners with 4 Tl. Through its 5 Cl, Tl shares edges with 4 Na and 4 Tl, and corners with 4 Na and 3 In. Through its 3 Cl, In shares edges with 2 Na, and corners with 3 Tl and 2 In (In–Cl–In 98°).", "No moments survive from a start with parallel spins.", "The band gap is direct, at Γ."], "on_the_method": {"known_error": "On compounds with a large volume per atom in our tests, it missed measured formation enthalpies by 0.06 eV per atom and volumes by 1.7% on average. Its competing phases and elements may have used any of our builds. Put on one zero, their energies agreed within 0.13 meV per atom in nine of ten, but about one magnetic run in fifty ended in another state."}}, "run_times": {"relaxation_and_ground_state": ["The learned potential PET-MAD, first guess at the structure, which DFT may not use (12 atoms): 18 s on 4 vCPUs (AMD EPYC).", "Our DFT code, r²SCAN+rVV10 single point, 2 runs (12 atoms): 10 s (24 k-points) and 20 s (30 k-points, spin-polarised) on 4 vCPUs (Intel Xeon).", "Our DFT code, r²SCAN+rVV10 relaxation, 2 runs (12 atoms): 7 s (120 k-points, 2 steps) and 16 s (30 k-points, 10 steps) on 16 vCPUs (Intel Xeon).", "Our DFT code, r²SCAN+rVV10 single point with band energies (12 atoms, 36 k-points, bands at 84 k-points): 16 s on 16 vCPUs (Intel Xeon).", "Our DFT code, r²SCAN+rVV10 single point with band energies (12 atoms, 36 k-points, bands at 10 k-points): 12 s on 4 vCPUs (Intel Xeon).", "Our DFT code, r²SCAN+rVV10+SOC single point with band energies, 2 runs (12 atoms, 24 k-points): 9 s (with a search for the band edges over many further k-points) and 15 s (bands at 11 k-points) on 16 vCPUs (Intel Xeon).", "Together these used 21 vCPU-minutes."]}}